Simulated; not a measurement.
{"material": "amorphous Hf₅₃Ti₄₇ oxide", "family": "amorphous high-κ oxides", "design": {"base": "Hf", "second": "Ti", "second_percent": 47, "third": null, "third_percent": 0, "fourth": null, "fourth_percent": 0, "nitrogen": 0}, "nominal_atomic_percent": {"Hf": 17.67, "O": 66.67, "Ti": 15.67}, "method": "One cell of this glass, which learned potentials quenched from the melt and DFT then relaxed. One cell's values scatter about the glass's. Springs kept the hot anions from pairing. So fast a quench leaves more disorder than a real glass has, and the composition may really crystallise or unmix. VASP then calculated the cells in r²SCAN+rVV10 at one k-point, without spin. A cell counts as relaxed if no force is over 0.15 eV/Å. A learned potential proposes how the ions follow a strain or a field, and directions in which it slides are pinned. That can leave one cell's modulus a fifth too high. The moduli are Voigt's averages, an upper bound. Neighbours are counted within 1.32 times the cation's usual distance to its three nearest anions, and their means are over the cations. The mean bond length averages each kind of bond's median. The formation energy is from the elements' crystals and molecules, whose runs had their own cutoff and k-meshes, with no correction. The electrons' responses are plain r²SCAN's. The spectrum is of independent electrons on a finer mesh, with the empty bands raised by HSE06's shift. Tauc's line is fitted where α is 30,000 to 200,000 per cm, and no gap is given where it ends well below the cells' lowest transitions. The index is at 633 nm, from ε∞ in a finite field, with that spectrum's dispersion.", "check_against_measurements": {"summary": "Against measurements on dense films and bulk glasses of oxides and oxynitrides, this method's mean error, and its root-mean-square error in a change, were: density 1% low and 5% (45 cases); Young's modulus 18% low and 21% (29 cases); index 1% high and 3% (34 cases); dielectric constant κ 3% low and 37% (76 cases); Tauc gap 13% low and 23% (31 cases, and 1 with no value). Over amorphous materials of all sorts, they were 1% high and 2% for 50 bond lengths, and 1% high and 13% for 53 coordination numbers. No formation energy or thermal conductivity was compared.", "properties": {"density": {"bar": "met", "least_change_taken_as_resolved": "12%"}, "Young's modulus": {"bar": "missed, with an error in a change of 21% (23% among films), against a bar of 11% and 64% for predicting no change", "least_change_taken_as_resolved": "26%"}, "refractive index": {"bar": "missed, with an error in a change of 4.1% among films, against a bar of 3.5% and 19% for predicting no change", "least_change_taken_as_resolved": "7%"}, "dielectric constant κ": {"bar": "missed, with an error in a change of 37% (45% among films), against a bar of 15% and 90% for predicting no change", "least_change_taken_as_resolved": "57%"}, "Tauc gap": {"bar": "missed, with an error in a change of 23%, against a bar of 9% and 39% for predicting no change", "least_change_taken_as_resolved": "26%"}, "mean bond length": {"bar": "missed, with an error in a change of 2.7% among films, against a bar of 2% and 22% for predicting no change", "least_change_taken_as_resolved": "4%"}, "mean coordination number": {"bar": "missed, with an error in a change of 13% (15% among films), against a bar of 10% and 69% for predicting no change", "least_change_taken_as_resolved": "17%"}}}, "atoms_in_the_cell": {"Hf": 18, "O": 68, "Ti": 16}, "density_g_per_cm3": 7.118, "youngs_modulus_gpa": 157.436, "mean_coordination": 6.176, "mean_bond_length_angstrom": 2.04, "formation_energy_ev_per_atom": -3.531, "bulk_modulus_gpa": 135.842, "shear_modulus_gpa": 60.236, "failures": [], "structure_from_the_learned_potential": {"cubic_cell_side_angstrom": 10.571, "positions_angstrom": {"Hf": [[2.905, 8.672, 9.526], [6.345, 2.293, 6.964], [5.959, 9.746, 4.465], [7.675, 7.028, 4.806], [4.849, 4.816, 4.262], [9.914, 0.186, 9.647], [2.002, 9.627, 4.927], [4.22, 10.321, 7.085], [7.726, 4.655, 2.316], [6.122, 9.846, 10.168], [0.411, 6.538, 5.744], [0.505, 0.913, 6.81], [4.108, 2.024, 9.474], [5.163, 7.095, 1.688], [3.683, 4.044, 6.977], [5.581, 5.06, 9.739], [5.355, 2.185, 2.201], [0.52, 2.731, 0.896]], "O": [[4.57, 8.257, 0.001], [3.955, 5.705, 8.36], [9.374, 6.784, 0.266], [1.924, 10.009, 2.939], [8.992, 8.889, 9.005], [4.024, 1.799, 7.389], [2.944, 3.771, 5.063], [9.286, 0.729, 3.424], [9.514, 5.928, 8.462], [8.619, 6.365, 2.861], [1.789, 1.292, 5.138], [2.794, 3.525, 8.79], [7.935, 9.79, 5.476], [6.608, 5.705, 6.041], [7.643, 4.225, 9.794], [2.629, 9.878, 0.607], [4.055, 10.491, 9.159], [5.341, 3.633, 8.317], [9.469, 4.181, 1.281], [0.905, 5.241, 4.236], [0.014, 10.021, 5.373], [3.995, 8.297, 7.731], [6.188, 6.165, 3.447], [3.926, 1.099, 3.086], [7.503, 8.615, 3.424], [6.557, 5.73, 0.966], [7.448, 2.505, 1.548], [6.278, 1.524, 9.06], [3.676, 6.256, 3.001], [5.049, 0.593, 0.826], [6.908, 8.371, 0.857], [2.158, 10.133, 6.965], [5.061, 3.261, 0.333], [5.856, 0.497, 6.115], [7.905, 0.277, 10.5], [7.849, 2.072, 5.455], [9.194, 0.375, 7.598], [0.878, 1.097, 8.712], [4.079, 5.709, 0.448], [0.423, 7.862, 7.345], [5.906, 8.043, 5.638], [2.571, 2.559, 0.491], [0.938, 2.657, 2.829], [4.837, 8.936, 2.732], [1.683, 4.918, 1.66], [0.536, 4.342, 9.877], [9.414, 2.26, 9.998], [9.116, 5.489, 5.751], [6.499, 0.825, 3.337], [8.195, 7.561, 6.857], [0.679, 9.112, 9.997], [5.303, 3.467, 5.774], [1.364, 7.664, 1.846], [1.755, 7.637, 4.654], [1.729, 6.951, 9.476], [4.009, 3.677, 2.733], [8.878, 3.628, 3.794], [6.452, 9.48, 8.199], [3.979, 9.709, 5.117], [0.052, 2.858, 6.017], [1.559, 5.244, 7.109], [4.086, 5.884, 5.88], [6.358, 3.574, 3.412], [9.697, 9.054, 2.126], [7.948, 3.741, 7.249], [6.421, 6.422, 8.465], [9.658, 7.76, 4.688], [0.248, 0.69, 0.898]], "Ti": [[10.384, 7.64, 8.973], [3.721, 10.251, 2.08], [8.485, 7.778, 1.653], [8.988, 3.594, 5.671], [0.94, 9.446, 1.451], [7.655, 2.188, 10.293], [1.823, 6.34, 2.998], [8.012, 1.885, 3.587], [8.061, 9.345, 7.368], [1.907, 5.212, 8.846], [7.863, 5.699, 7.466], [9.241, 9.535, 4.161], [9.371, 5.012, 10.194], [5.086, 6.916, 6.998], [1.413, 2.964, 4.507], [3.229, 4.196, 1.202]]}}, "structure_relaxed_by_dft": {"cubic_cell_side_angstrom": 10.573, "positions_angstrom": {"Hf": [[2.925, 8.613, 9.519], [6.412, 2.373, 7.04], [5.879, 9.815, 4.515], [7.665, 7.036, 4.774], [4.708, 4.725, 4.216], [9.931, 0.157, 9.634], [1.912, 9.623, 4.895], [3.965, 10.537, 7.073], [7.704, 4.625, 2.41], [6.091, 9.797, 10.124], [0.456, 6.515, 5.65], [0.429, 0.966, 6.777], [4.092, 1.998, 9.541], [5.236, 7.082, 1.684], [3.702, 4.226, 7.103], [5.782, 4.98, 9.762], [5.278, 2.198, 2.211], [0.474, 2.705, 0.892]], "O": [[4.588, 8.25, 0.004], [4.727, 5.894, 8.195], [9.373, 6.824, 0.229], [1.932, 9.961, 2.91], [9.107, 8.9, 8.904], [3.59, 1.967, 7.533], [3.024, 3.718, 5.109], [9.244, 0.727, 3.385], [9.913, 5.83, 8.44], [8.605, 6.374, 2.873], [1.752, 1.283, 5.08], [2.909, 4.124, 9.132], [7.868, 9.896, 5.479], [6.609, 5.9, 6.301], [7.582, 3.854, 9.941], [2.659, 9.858, 0.582], [4.065, 10.48, 9.128], [5.258, 3.498, 8.427], [9.384, 4.246, 1.254], [0.979, 5.206, 4.169], [10.51, 10.058, 5.352], [3.865, 8.411, 7.659], [6.19, 6.083, 3.534], [3.869, 1.084, 3.071], [7.492, 8.653, 3.453], [6.664, 5.683, 1.02], [7.421, 2.446, 1.674], [6.253, 1.402, 9.081], [3.687, 6.279, 2.954], [5.05, 0.594, 0.815], [6.889, 8.327, 0.883], [1.992, 10.179, 6.925], [5.071, 3.23, 0.356], [5.702, 0.635, 6.205], [7.905, 0.092, 10.516], [7.838, 2.096, 5.508], [9.13, 0.447, 7.615], [0.81, 1.165, 8.689], [4.255, 5.728, 0.418], [0.568, 7.839, 7.246], [5.968, 8.092, 5.56], [2.523, 2.488, 0.393], [0.917, 2.698, 2.821], [4.845, 8.929, 2.756], [1.681, 4.917, 1.475], [0.254, 4.114, 9.872], [9.369, 2.089, 10.184], [9.149, 5.494, 5.685], [6.434, 0.834, 3.378], [8.333, 7.62, 6.833], [0.76, 9.08, 9.934], [5.338, 3.627, 5.934], [1.41, 7.629, 1.748], [1.717, 7.642, 4.539], [1.781, 6.844, 9.417], [3.9, 3.714, 2.596], [8.836, 3.606, 3.824], [6.502, 9.314, 8.219], [3.903, 9.72, 5.161], [0.077, 2.901, 5.992], [1.671, 5.16, 7.025], [3.974, 5.976, 5.764], [6.244, 3.53, 3.472], [9.728, 9.012, 2.126], [8.0, 3.808, 7.29], [7.366, 6.097, 9.06], [9.648, 7.781, 4.675], [0.303, 0.618, 0.899]], "Ti": [[10.466, 7.663, 8.866], [3.733, 10.216, 2.056], [8.505, 7.746, 1.619], [8.994, 3.596, 5.693], [0.952, 9.45, 1.416], [7.606, 2.007, 10.43], [1.851, 6.323, 2.887], [7.958, 1.852, 3.615], [8.063, 9.399, 7.326], [1.403, 5.14, 8.832], [8.032, 5.829, 7.429], [9.178, 9.533, 4.126], [9.122, 5.049, 10.171], [4.932, 7.079, 6.793], [1.461, 2.977, 4.49], [3.217, 4.232, 0.947]]}}, "run_times": ["melt and quench on the learned potential PET-MAD-S 1.6 (with VASP's single points, to correct its pressure), 6 runs (102 atoms): 4,147 to 9,828 s each on 4 vCPUs (AMD EPYC, Intel Xeon).", "r²SCAN+rVV10 relaxation in VASP, 6 runs (102 atoms): 677 to 3,079 s each on 16 vCPUs (AMD EPYC, Intel Xeon).", "r²SCAN response to a field in VASP, 4 runs (102 atoms): 1,319 to 2,819 s each on 16 vCPUs (AMD EPYC).", "r²SCAN+rVV10 force constants in VASP, 4 runs (102 atoms): 748 to 1,099 s each on 16 vCPUs (AMD EPYC).", "r²SCAN+rVV10 elastic constants in VASP, 6 runs (102 atoms): 1,094 to 4,667 s each on 16 vCPUs (AMD EPYC, Intel Xeon).", "HSE06 levels in VASP, 4 runs (102 atoms): 202 to 392 s each on 16 vCPUs (AMD EPYC, Intel Xeon).", "r²SCAN optical spectrum in VASP, 4 runs (102 atoms): 551 to 1,059 s each on 16 vCPUs (AMD EPYC, Intel Xeon)."]}